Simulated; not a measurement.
{"formula": "CaBi2Te4", "space_group": "R-3m", "property": "lattice thermal conductivity", "of": {"temperature_K": 300}, "method": {"name": "the phonons' Boltzmann equation with three-phonon, four-phonon and isotope scattering, and wave-like tunnelling between branches, on forces from r²SCAN+rVV10", "program": "The DFT code, phono3py 4.13 and FourPhonon 1.3, with our own scripts for the force constants", "known_error": "In our test of r²SCAN+rVV10 near 300 K on 14 crystals of layers or chains, and none of molecules, it was typically a factor of 1.4 from the measured value, and mostly too high."}, "notes": ["The crystal is taken as perfectly ordered, and any mixing of its elements on one kind of site, as in a solid solution, would usually lower the conductivity, and greatly if their masses differ widely.", "The conductivity is a mean over directions, for the perfect lattice as it is at 0 K, whether or not that survives to this temperature.", "The force constants were fitted to the forces in 114 randomly displaced supercells, with Born charges found by perturbation theory with r²SCAN.", "Across weak bonds the value is the least sure: in three layered crystals, other random supercells moved it by 11 to 24%, and the ratio of the best direction to the worst by up to 37%.", "The strongest bonds set the cubic forces' share, which says little of a loosely held atom.", "The carriers' medians are weighted by the heat that each mode carries, and that of the free path needn't be the product of the other two. These medians follow whichever modes still carry the heat, so more scattering can raise them.", "The carriers' speed along a direction is only its part that way, and the figures that name no direction are of the mean.", "Branches are counted from the lowest at each wavevector.", "The phonons' mesh has 1,521 wavevectors, and a listed mode's share of the heat is that of all its equivalent wavevectors together. The modes nearest Γ also stand for the longer waves that the mesh misses, so their shares, and those of the lowest frequencies, depend on the mesh.", "Tunnelling between branches is in the conductivity, and is left out of the shares of the heat and of the medians.", "An element's sites are numbered in the order in which the structure lists them.", "Wavevectors q are in the reciprocal axes of the conventional cell.", "The vibrations are calculated without spin–orbit coupling, which can shift them with such heavy atoms.", "The remaining notes are on the crystal's structure and ground state.", "Without spin–orbit coupling, the gap in r²SCAN+rVV10 of a compound of Pb, Bi or Po can be far wider than the real one, as it is in PbTe and Bi₂Te₃.", "With spin–orbit coupling a gap in r²SCAN+rVV10 is usually too narrow, so it needn't be nearer the real one than the gap without."], "structure": {"cell": {"a": 4.423, "c": 42.693}, "sites": [["Ca", "3a", 0, 0, 0], ["Bi", "6c", 0, 0, 0.4251], ["Te", "6c", 0, 0, 0.1311], ["Te", "6c", 0, 0, 0.2898]], "relaxed_in": "r²SCAN+rVV10", "starting_structure": "a calculated one, made by putting other elements into a structure from the Materials Project or the Crystallography Open Database and relaxing it with the learned potential PET-OMat"}, "values": {"conductivity_W_per_m_K": 2.1, "conductivity_by_axis_W_per_m_K": {"a": 2.8, "b": 2.8, "c": 0.84}, "isotopically_pure_conductivity_W_per_m_K": 2.1, "conductivity_in_100_nm_grains_W_per_m_K": 1.5, "conductivity_by_axis_within_one_100_nm_grain_W_per_m_K": {"a": 2.0, "b": 2.0, "c": 0.5}, "frequency_below_which_heat_is_carried_in_100_nm_grains_cm-1": {"50%": 38, "90%": 87}, "percent_of_heat_by_the_lowest_three_branches_in_100_nm_grains": 55, "lattice_thermal_diffusivity_mm2_per_s": 1.8, "isochoric_heat_capacity_MJ_per_m3_K": 1.18, "heat_carriers": {"median_free_path_nm": 28, "median_speed_km_per_s": 1.3, "median_lifetime_ps": 21, "percent_of_heat_capacity_that_carries_half_the_heat": 2.5}, "heat_carriers_along_the_best_direction": {"median_speed_km_per_s": 1.0, "median_lifetime_ps": 19, "percent_of_heat_capacity_that_carries_half_the_heat": 1.7}, "heat_carriers_along_the_worst_direction": {"median_speed_km_per_s": 0.69, "median_lifetime_ps": 43, "percent_of_heat_capacity_that_carries_half_the_heat": 0.29}, "frequency_below_which_heat_is_carried_cm-1": {"50%": 32, "90%": 70}, "percent_of_heat_by_frequency_cm-1": {"0 to 20": 23, "20 to 40": 42, "40 to 60": 22, "60 to 80": 5, "80 to 100": 2, "100 to 120": 3, "over 120": 3}, "percent_of_heat_by_branch": {"1": 26, "2": 20, "3": 20, "4": 8, "5": 8, "6": 7, "7 to 21": 12}, "modes_that_carry_the_most_heat": [{"branch": 3, "at": "q = (0, 1/13, 1/3)", "equivalent_wavevectors": 6, "frequency_cm-1": 20, "speed_km_per_s": 2.8, "lifetime_ps": 67, "percent_of_heat": 3.5}, {"branch": 3, "at": "q = (1/13, 0, 0)", "equivalent_wavevectors": 6, "frequency_cm-1": 21, "speed_km_per_s": 3.0, "lifetime_ps": 38, "percent_of_heat": 2.5}, {"branch": 2, "at": "q = (1/13, 0, 1/3)", "equivalent_wavevectors": 6, "frequency_cm-1": 11, "speed_km_per_s": 1.7, "lifetime_ps": 120, "percent_of_heat": 2.3}, {"branch": 2, "at": "q = (1/13, 0, 2/3)", "equivalent_wavevectors": 6, "frequency_cm-1": 12, "speed_km_per_s": 1.4, "lifetime_ps": 210, "percent_of_heat": 2.0}, {"branch": 1, "at": "q = (1/13, 0, 1/3)", "equivalent_wavevectors": 6, "frequency_cm-1": 10, "speed_km_per_s": 1.5, "lifetime_ps": 130, "percent_of_heat": 2.0}, {"branch": 3, "at": "q = (0, 0, 1/3)", "equivalent_wavevectors": 2, "frequency_cm-1": 6, "speed_km_per_s": 2.4, "lifetime_ps": 410, "percent_of_heat": 1.7}, {"branch": 1, "at": "q = (1/13, 0, 0)", "equivalent_wavevectors": 6, "frequency_cm-1": 12, "speed_km_per_s": 1.9, "lifetime_ps": 61, "percent_of_heat": 1.7}, {"branch": 3, "at": "q = (0, 1/13, 2/3)", "equivalent_wavevectors": 6, "frequency_cm-1": 21, "speed_km_per_s": 2.2, "lifetime_ps": 63, "percent_of_heat": 1.6}], "heat_capacity_weighted_anharmonic_linewidth_percent_of_frequency": 1.7, "cubic_forces_at_classical_thermal_displacements_percent_of_harmonic": 22, "four_phonon_percent_of_heat_carrying_phonons_scattering": 9, "tunnelling_percent_of_conductivity": 5}, "ground_state": {"method": "r²SCAN+rVV10", "program": "dft", "energy_above_hull_meV_per_atom": 23, "magnetic_order": "none"}, "notes_on_the_results": {"notes": ["The conductivity would be 11% higher without four-phonon scattering, and 3% lower in the relaxation-time approximation.", "Our own correction for the longest sound waves, which phono3py's mesh samples poorly, gives 7% of the conductivity.", "The grains' walls are taken to scatter every phonon. The conductivity in grains includes 0.09 W/(m K) of tunnelling, which was calculated again with the walls' scattering added to the modes' widths. The values by axis within one grain include tunnelling.", "Tunnelling isn't calculated again for the mean values without four-phonon scattering and with one isotope of each element, but is held at 0.10 W/(m K).", "By the fitted force constants, the lowest optical mode at Γ is 27 cm⁻¹, moving the atoms mostly perpendicular to c, with 68% of its kinetic energy on Bi and 32% on Te (26% on Te1); and the lowest mode of the waves that double the cell, at q = (0, 0, 3/2), is 15 cm⁻¹, moving the atoms mostly perpendicular to c, with 49% of its kinetic energy on Bi and 47% on Te (24% on Te2 and 23% on Te1). Under 40 cm⁻¹ the fit can be off by tens of cm⁻¹, and can hide a weak instability. A mode can be low because its atoms are heavy, so these shares needn't show which atom is held most loosely.", "A separate calculation of its harmonic spectrum, by frozen waves, found no imaginary mode at its own wavevectors."]}, "run_times": {"this_property": ["Drawing of randomly displaced supercells: 1 s on 4 vCPUs (AMD EPYC).", "r²SCAN+rVV10 single point, 102 runs: from 6 s (28 atoms, 12 k-points) to 37 s (35 atoms, 24 k-points) on 16 vCPUs (AMD EPYC), summing to 22 min.", "r²SCAN+rVV10 single point, 16 runs (35 atoms, 4 k-points): 23 to 29 s each on 4 vCPUs (AMD EPYC), summing to 6.7 min.", "r²SCAN DFPT permittivity and Born charges with their ground state (7 atoms, 98 k-points, 392-point k-mesh for the density and further k-points of its own for the field's response): 2.1 min on 4 vCPUs (AMD EPYC 9R45).", "phono3py and FourPhonon, phonon Boltzmann transport with three-phonon scattering and randomly sampled four-phonon processes, after a fit of force constants to given forces (7 atoms, 1,521 three-phonon q-points): 4.3 min on 16 vCPUs (AMD EPYC).", "Together these used 7.6 vCPU-hours."]}}